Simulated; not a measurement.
{"formula": "Sr2Au6Ga3", "space_group": "R-3c", "property": "plasma frequency and Fermi velocity", "method": {"name": "r²SCAN", "program": "The DFT code and BoltzTraP2 26.3.1", "known_error": "In our tests on 28 metals, its plasma frequencies missed the measured ones by 13% in the median and were mostly too high, most of all in the magnets Fe and FeSn, at 1.7 and 2.6 times the measured."}, "notes": ["BoltzTraP2 interpolated the bands from 1024 irreducible k-points. The sums over the Fermi surface are at 300 K, without spin–orbit coupling. The plasma frequency is Drude's, unscreened. All electrons are taken to have one mean free path λ, which isn't calculated. Correlations that make electrons heavier are left out."], "structure": {"cell": {"a": 8.469, "c": 21.989}, "sites": [["Sr", "12c", 0, 0, 0.0893], ["Au", "36f", 0.0172, 0.3732, 0.3482], ["Ga", "18e", 0.1941, 0, 0.25]], "relaxed_in": "r²SCAN", "starting_structure": "a calculated one from the Materials Project"}, "values": {"plasma_frequency_eV": 3.37, "rms_fermi_velocity_1e5_m_per_s": 6.03, "resistivity_times_mean_free_path_1e-16_ohm_m2": 28.3, "lowest_plasma_frequency_eV": 3.08, "highest_plasma_frequency_eV": 3.51, "resistivity_times_mean_free_path_along_best_axis_1e-16_ohm_m2": 26.3, "resistivity_times_mean_free_path_along_worst_axis_1e-16_ohm_m2": 33.2}, "ground_state": {"method": "r²SCAN", "program": "dft", "energy_above_hull_meV_per_atom": 0, "magnetic_order": "none"}, "notes_on_the_results": {"notes": ["The plasma frequency is 3.51 eV in the ab plane and 3.08 along c, with a root mean square of 3.37. On their own k-mesh, these sums have 0.25 states per eV and atom at the Fermi level.", "The resistivity times λ is 26.3 × 10⁻¹⁶ Ω m² in the ab plane and 33.2 along c, with a harmonic mean of 28.3."]}, "run_times": {"this_property": ["r²SCAN single point with band energies, 10 runs (22 atoms, 100 k-points): from 23 s (bands at 28 k-points) to 1.7 min (bands at 320 k-points) on 16 vCPUs (AMD EPYC), summing to 11 min.", "BoltzTraP2, band interpolation and Boltzmann transport, 5 runs (22 atoms): from 2 s (6 bands, 55 irreducible k-points) to 9 s (7 bands, 1,024 irreducible k-points) on 4 vCPUs (Intel Xeon), summing to 24 s.", "Together these used 3.0 vCPU-hours."]}}